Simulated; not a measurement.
{"formula": "BaRhZn3", "space_group": "Pm-3m", "property": "plasma frequency and Fermi velocity", "method": {"name": "r²SCAN", "program": "The DFT code and BoltzTraP2 26.3.1", "known_error": "In our tests on 28 metals, its plasma frequencies missed the measured ones by 13% in the median and were mostly too high, most of all in the magnets Fe and FeSn, at 1.7 and 2.6 times the measured."}, "notes": ["BoltzTraP2 interpolated the bands from 182 irreducible k-points. The sums over the Fermi surface are at 300 K, without spin–orbit coupling. The plasma frequency is Drude's, unscreened. All electrons are taken to have one mean free path λ, which isn't calculated. Correlations that make electrons heavier are left out."], "structure": {"cell": {"a": 4.861}, "sites": [["Ba", "1a", 0, 0, 0], ["Rh", "1b", 0.5, 0.5, 0.5], ["Zn", "3c", 0, 0.5, 0.5]], "relaxed_in": "r²SCAN", "starting_structure": "a calculated one from the Open Quantum Materials Database"}, "values": {"plasma_frequency_eV": 4.41, "rms_fermi_velocity_1e5_m_per_s": 5.76, "resistivity_times_mean_free_path_1e-16_ohm_m2": 16.3}, "ground_state": {"method": "r²SCAN", "program": "dft", "energy_above_hull_meV_per_atom": 15, "magnetic_order": "none"}, "notes_on_the_results": {"notes": ["On their own k-mesh, these sums have 0.51 states per eV and atom at the Fermi level.", "The remaining notes are on the crystal's structure and ground state.", "The crystal lies 15 meV per atom above another structure of this formula, one from OQMD in space group Imma."]}, "run_times": {"this_property": ["r²SCAN single point with band energies, 5 runs (5 atoms, 500 k-points): from 8 s (bands at 40 k-points) to 17 s (bands at 320 k-points) on 4 vCPUs (Intel Xeon), summing to 59 s.", "BoltzTraP2, band interpolation and Boltzmann transport, 3 runs (5 atoms, 4 bands): from 11 s (40 irreducible k-points) to 12 s (182 irreducible k-points) on 4 vCPUs (AMD EPYC), summing to 34 s.", "Together these used 6.2 vCPU-minutes."]}}